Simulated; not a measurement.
{"formula": "SrNi2TeO6", "space_group": "R3", "property": "relaxed structure and formation energy", "method": {"name": "r²SCAN+U (U = 2.4 eV on Ni)", "program": "dft", "known_error": "On oxides and halides with a U in our tests, it missed measured formation enthalpies by 0.03 eV per atom and volumes by 1% on average. Its competing phases and elements may have used any of our builds. Put on one zero, their energies agreed within 0.13 meV per atom in nine of ten, but about one magnetic run in fifty ended in another state."}, "notes": ["A learned potential took the relaxation's first steps, and DFT finished it. No distortion of lower symmetry was looked for, except any that an order of spins or orbitals brings, so the crystal may be unstable against one.", "The values with spin–orbit coupling rest on a further run, with no atom moved and the spins started along c. All the others leave it out.", "The hull is built from a list of measured and predicted phases of these elements, in the same method. Most of those were relaxed by a learned potential and then loosely by DFT, which in a few left the potential's cell as it was.", "The energies of the metals with a U, and of O₂, F₂ and Cl₂, each have a shift that is fitted to measured formation enthalpies.", "A label such as Ni1 counts that element's sites, in the structure's order.", "The formation energy is relative to fcc Sr (ferromagnetic in r²SCAN, unlike the real metal; the moments lower that metal by about 8 meV per Sr atom), Ni's fitted energy, trigonal Te and O₂'s fitted energy.", "Its gap is called direct or indirect in the zone of the magnetic cell, which is twice as large as the crystal's primitive cell and folds its bands.", "In our tests on oxides of divalent Mn or Ni, the gap in r²SCAN with a U was mostly too narrow, by up to 1.8 eV.", "r²SCAN+U can choose the wrong magnetic order, or give one to a crystal that really has none."], "values": {"formation_energy_eV_per_atom": -1.67, "energy_above_hull_meV_per_atom": 81, "band_gap_eV": 2.56, "gap_is_direct": false, "least_direct_gap_eV": 2.58, "density_g_per_cm3": 6.05, "volume_Å3_per_atom": 11.77, "magnetic_order": "antiferromagnetic", "kind_of_order_is_decided_in_this_method": true, "net_moment_μB_per_formula_unit": 0.0, "formation_energy_with_spin_orbit_eV_per_atom": -1.663, "band_gap_with_spin_orbit_eV": 2.56, "dimensions_of_bonding": 3, "is_polar": true, "nearest_neighbours_Å": {"Te–O": 1.92, "Ni–O": 2.04, "Sr–O": 2.39}, "neighbours": {"Sr": "12 O (6 at 2.39 to 2.68 and 6 at 3.03 to 3.13 Å)", "Ni1": "6 O (3 at 2.04 and 3 at 2.18 Å) [NiO₆ octahedron, angles 77 to 98°]", "Ni2": "6 O (3 at 2.06 and 3 at 2.19 Å)", "Te": "6 O (3 at 1.92 and 3 at 1.95 Å) [TeO₆ octahedron, angles 82 to 97°]", "O1": "1 Te at 1.92 Å, 2 Ni at 2.06 and 2.18 Å and 1 Sr at 2.39 Å", "O2": "1 Te at 1.95 Å, 2 Ni at 2.04 and 2.19 Å and 2 Sr at 2.68 and 3.13 Å"}, "shortest_distances_of_other_pairs_Å": {"Ni–Ni": 2.87, "Sr–Te": 3.26, "Sr–Ni": 3.29}, "lowest_mixture_of_other_formulas": [{"formula": "Ni3TeO6", "space_group": "R3", "share_of_atoms": 0.5, "formation_energy_eV_per_atom": -1.263, "structure_is_from": "the Materials Project"}, {"formula": "Sr2NiTeO6", "space_group": "I4/m", "share_of_atoms": 0.5, "formation_energy_eV_per_atom": -2.227, "structure_is_from": "the Materials Project"}], "energy_above_that_mixture_meV_per_atom": 75}, "structure": {"cell": {"a": 5.36, "c": 14.193}, "sites": [["Sr", "3a", 0, 0, 0], ["Ni", "3a", 0, 0, 0.2545], ["Ni", "3a", 0, 0, 0.4566], ["Te", "3a", 0, 0, 0.7701], ["O", "9b", 0.0042, 0.5627, 0.0283], ["O", "9b", 0.0188, 0.3865, 0.5157]], "relaxed_in": "r²SCAN+U (U = 2.4 eV on Ni)", "before_relaxation": {"source": "a calculated one from the Open Quantum Materials Database", "space_group": "R3", "cell": {"a": 5.34, "c": 14.037}, "sites": [["Sr", "3a", 0, 0, 0], ["Ni", "3a", 0, 0, 0.2535], ["Ni", "3a", 0, 0, 0.4565], ["Te", "3a", 0, 0, 0.7683], ["O", "9b", 0.0069, 0.5628, 0.0252], ["O", "9b", 0.017, 0.3815, 0.5149]]}}, "notes_on_the_results": {"notes": ["Through its 12 O, Sr shares faces with 7 Ni and 4 Te, and corners with 12 Sr and 3 Ni. Through its 6 O, Ni1 shares faces with 4 Sr and 1 Ni, and corners with 3 Ni (Ni–O–Ni 117°) and 6 Te. Through its 6 O, Ni2 shares faces with 3 Sr and 1 Ni, edges with 3 Te, and corners with 3 Sr and 3 Ni (Ni–O–Ni 117°). Through its 6 O, Te shares faces with 4 Sr, edges with 3 Ni, and corners with 6 Ni.", "The crystal lies 81 meV per atom above another structure of this formula, one from our own calculations in space group C2/m. That structure has a formation energy of −1.751 eV per atom and 13.8 Å³ per atom, and is listed with 10 atoms in its primitive cell. On its own mesh of k-points, that structure's gap is 2.8 eV in r²SCAN+U (a full calculation may find another magnetic order, and a gap that differs by about 1 eV).", "Occupations of the d shells' natural orbitals, out of 1 for each spin, with U = 2.4 eV on Ni: Ni1, majority 1.00 × 3, 0.99 × 2 and minority 1.00 × 3, 0.13 × 2; Ni2, majority 1.00 × 5 and minority 1.00 × 2, 0.99, 0.14 × 2."]}, "run_times": {"relaxation_and_ground_state": ["The learned potential PET-OMat, first guess at the structure, which DFT may not use (10 atoms): 11 s on 4 vCPUs (AMD EPYC).", "r²SCAN+U single point, 7 runs: from 8 s (10 atoms, 4×4×4 k-mesh, light settings) to 42 s (10 atoms, 7×7×7 k-mesh, spin-polarised) on 4 vCPUs, summing to 2.0 min.", "r²SCAN+U single point, 6 runs (spin-polarised): from 8 s (20 atoms, 32 k-points, light settings) to 17 s (20 atoms, 196 k-points) on 16 vCPUs (AMD EPYC), summing to 68 s.", "r²SCAN+U relaxation (10 atoms, 98 k-points, spin-polarised, 6 steps): 10 s on 16 vCPUs (AMD EPYC).", "r²SCAN+U single point with band energies, 2 runs (20 atoms, 196 k-points, spin-polarised): 27 s (bands at 46 k-points) and 31 s (bands at 25 k-points) on 16 vCPUs (AMD EPYC).", "r²SCAN+U single point with band energies (20 atoms, 32 k-points, bands at 11 k-points, spin-polarised): 27 s on 4 vCPUs (AMD EPYC).", "r²SCAN+U+SOC single point with band energies (20 atoms, 32 k-points, bands at 11 k-points): 42 s on 16 vCPUs (AMD EPYC).", "Together these used 58 vCPU-minutes."]}}